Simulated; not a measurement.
{"formula": "Cu7Ag", "space_group": "C2/m", "property": "optical response and colour of a metal", "method": {"name": "r²SCAN", "program": "dft", "known_error": "In our tests on 21 metals, its reflectance near 633 nm missed the measured one by 4 percentage points in the median, but by 19 to 28 in copper, TiN and AuAl₂, and in an earlier test by 38 in VN."}, "notes": ["The spectrum is that of independent particles, without local fields or spin–orbit coupling. The free electrons' damping isn't calculated, but taken as 0.1 eV. The transitions between bands are smeared by 0.1 eV, and their lifetimes, which would smooth peaks and dips, are left out.", "A reflectance is a flat surface's at normal incidence, and the colour is that of its mirror reflection in daylight. They and ε are means over polarisations. The film is free-standing and has that mean ε, and the sunlight is AM1.5G. The sphere is far smaller than the wavelength, and a value for a range is a mean over photon energy.", "r²SCAN puts the filled d bands of Cu too high, so any transitions from them begin too low, in a true metal by some tenths of an eV.", "The lowest plasmon is taken as the first energy at which ε₁ rises through zero with an ε₂ under 2, or under 5 if that zero is sharp."], "values": {"unscreened_plasma_energy_of_free_electrons_eV": 8.8, "least_unscreened_plasma_energy_over_polarisations_eV": 8.59, "polarisation_of_plasmon_and_onset": "none, as they are those of the mean ε", "lowest_plasmon_eV": null, "interband_onset_eV": null, "reflectance_percent": {"450 nm": 57, "550 nm": 66, "633 nm": 72, "650 nm": 74}, "permittivity_at_633_nm": {"ε1": -10, "ε2": 7.7}, "interband_ε2": {"0.5 eV": 10, "0.75 eV": 2.6, "1 eV": 1.0, "1.25 eV": 0.52, "1.5 eV": 0.34, "2 eV": 7.0, "3 eV": 6.5, "5 eV": 6.4}, "plasmonic_quality_−ε1/ε2_at_633_nm": 1.3, "colour_CIELAB": {"L*": 85, "a*": 0, "b*": 9, "C*": 9}, "sunlight_absorbed_by_an_opaque_piece_percent": 19, "daylight_through_a_10_nm_film_percent": 41, "width_of_hyperbolic_range_eV": 0.0, "absorption_of_a_small_sphere_in_water_um2_per_um3": {"400 to 700 nm": 29, "700 to 1350 nm": 1.0}, "mean_interband_ε2_from_800_to_2500_nm": 2.0}, "structure": {"cell": {"a": 8.188, "b": 3.639, "c": 7.301, "beta": 116.2}, "sites": [["Cu", "2a", 0, 0, 0], ["Cu", "4i", 0.2451, 0, 0.363], ["Cu", "4i", 0.2523, 0, 0.883], ["Cu", "4i", 0.4981, 0, 0.7613], ["Ag", "2c", 0, 0, 0.5]], "relaxed_in": "r²SCAN", "starting_structure": "a calculated one from the Open Quantum Materials Database"}, "ground_state": {"method": "r²SCAN", "program": "dft", "energy_above_hull_meV_per_atom": 56, "magnetic_order": "none"}, "notes_on_the_results": {"notes": ["The DFT code found the electrons' ground state again for the spectrum, with its own PAW datasets, at the structure that an earlier build had relaxed. The spectrum's ε₁ includes, at each photon energy, the part from the empty bands above those that are summed, and from the atoms' cores where their datasets allow that.", "The free electrons' plasma energy is 8.80 eV (9.0 nearly perpendicular to the bc plane, 8.9 along b and 8.6 at 3° from c). The mean ε₁ first rises through zero at 9.39 eV, but with an ε₂ of 2.0 that is too damped to count as a plasmon. With such a loss a zero counts only if its width is under a fifth of its energy, and this one's width is more than that energy. The mean ε has no plasmon up to 21 eV.", "Up to 8 eV, the mean ε₂ of the transitions between bands has local peaks of 7.4 at 2.2 eV and 6.8 at 4.7 eV. It is already over 1 at 0.3 eV, the lowest energy that is looked at, so no onset is given. But it falls under 1 higher up. Counting only energies below 5 eV, it stays there longest from 1.02 eV, and that stretch ends at 1.66 eV.", "The absorption of a small sphere of it in water has no strong, clear peak between 0.5 and 5 eV, but rises to 79 μm² per μm³ by 5 eV. The sphere's plasmon needs ε₁ near −3.5 and a small ε₂.", "The remaining notes are on the crystal's structure and ground state.", "Another structure of this formula, one from OQMD in space group Pmmm, lies 5 meV per atom below the crystal."]}, "run_times": {"this_property": ["r²SCAN single point with independent-particle optics (8 atoms, 576 k-points, 32 empty bands, k·p interpolation between 288 of the k-points): 93 s on 16 vCPUs (Intel Xeon)."]}}